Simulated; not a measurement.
{"formula": "Am2O3", "space_group": "P-3m1", "property": "orbital make-up of the electronic states", "method": {"name": "r²SCAN, with Löwdin's projections of the states", "program": "our DFT code", "known_error": "In our tests on 61 crystals, our DFT code and VASP agreed within 0.05 eV on a centre and 1 point on a share nine times in ten, but another choice of orbitals often changes a share by 10 to 60% of itself, and typically moves a centre by 0.1 eV, or by 0.3 for an early metal's d and 0.7 for a metal's p."}, "notes": ["Our DFT code projects the states on free atoms' orbitals, made orthogonal by Löwdin's method, and our own script averages over energy, so counts and shares are approximate.", "A shell's centre is the mean energy of the middle 80% of its filled states, over all its element's atoms, and its marks are the means around their 10% and 90% points. Its count includes its share of the bonds, so a formally empty shell has one too.", "What a shell has below the lowest energy that is counted, as in the 2s bands of N, O and F, is left out, so its count can be short.", "Energies are from the valence-band top, and states are counted down to −12 eV. A shell may have gaps between its marks, so its centre is a mean and needn't be a level. Weight in a distant band can pull a mark far out, and the centre too.", "In reality the 5f states of Am are much changed by spin–orbit coupling and by correlation, which are left out, so their figures are only a rough guide.", "The shares of the highest filled and the lowest empty state are means over any states that are degenerate with them. Those within 0.3 eV can differ, since a flatter band nearby can outweigh that state.", "The rest of the states lies in shells that aren't named, such as most elements' outer s, or in no orbital, as between the atoms. Most metals' empty p shells aren't projected on, so their neighbours' counts and shares take in part of that weight.", "The d shell of Am is wide enough to take in part of the neighbours' states, so its weight in the filled states can be too high.", "The remaining notes are on the crystal's structure and ground state.", "Nearly all the compounds of Am from which the hull is built are copies of like elements' compounds, so a missing competing phase is likelier than usual.", "A partly filled 5f shell has several states in r²SCAN, and a calculation can end in one that is up to 0.1 eV per atom above the lowest, with another gap and another ranking of the magnetic orders. In our tests against measurement, r²SCAN bound trivalent americium too weakly, by about 0.8 eV for each Am atom, and tetravalent by 0.4. So it can make americium divalent where it really isn't.", "The ground state's moments on americium are the spins alone, without the orbital moments that spin–orbit coupling brings. In trivalent americium, the usual kind, the orbital moment cancels the spin, so americium may really have no moment.", "r²SCAN puts the filled 5f levels of americium too high and the empty ones too low, so the real gap may be much wider than r²SCAN's, as it was by 1.5 to 2 eV in our tests of three dioxides.", "r²SCAN can choose the wrong magnetic order, or give one to a crystal that really has none."], "caution": "The crystal's structure or ground state is in some doubt; see the notes after the results.", "structure": {"cell": {"a": 3.828, "c": 5.821}, "sites": [["Am", "2d", "1/3", "2/3", 0.2408], ["O", "1a", 0, 0, 0], ["O", "2d", "1/3", "2/3", 0.6487]], "relaxed_in": "r²SCAN", "starting_structure": "a guess, made by putting other elements into another crystal's structure, with its cell estimated from like compounds, by learned potentials and a fit to DFT's volumes"}, "values": {"filled_shells": {"Am 6d": {"electrons_per_atom": 1.2, "centre_eV": -4.7, "lower_mark_eV": -5.7, "upper_mark_eV": -2.7}, "Am 5f": {"electrons_per_atom": 6.2, "centre_eV": -1.11, "lower_mark_eV": -2.9, "upper_mark_eV": -0.6}, "O 2p": {"electrons_per_atom": 4.7, "centre_eV": -4.2, "lower_mark_eV": -5.4, "upper_mark_eV": -2.8}}, "shares_within_0.3_eV_of_the_valence_band_top_percent": {"Am 5f": 78, "O 2p": 18, "Am 6d": 2, "the rest": 1}, "shares_within_0.3_eV_of_the_conduction_band_bottom_percent": {"Am 5f": 86, "Am 6d": 7, "O 2p": 5, "the rest": 2}, "shares_of_the_highest_filled_state_percent": {"Am 5f": 73, "O 2p": 24, "Am 6d": 1, "the rest": 2}, "shares_of_the_lowest_empty_state_percent": {"Am 5f": 92, "Am 6d": 4, "the rest": 3}}, "ground_state": {"method": "r²SCAN", "program": "our DFT code", "energy_above_hull_meV_per_atom": 26, "magnetic_order": "antiferromagnetic"}, "notes_on_the_results": {"notes": ["The remaining notes are on the crystal's structure and ground state.", "The crystal's relaxation began in space group C2/m with 15 atoms in the primitive cell, and ended within 0.03 Å of the higher symmetry of space group P-3m1.", "The crystal lies 26 meV per atom above another structure of this formula, a measured one (COD 4124688) in space group Ia-3."]}, "run_times": {"this_property": ["Our DFT code, r²SCAN single point with density of states (30 atoms, 10×10×10 k-mesh, 15×15×15 k-mesh for the density of states, spin-polarised): 24 min on 32 vCPUs (Intel Xeon)."]}}